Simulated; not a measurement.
{"formula": "SbTeSe", "space_group": "C2/m", "property": "band gap", "method": {"name": "HSE06, without phonons or spin–orbit coupling, but for the values that name the coupling", "program": "dft"}, "notes": ["HSE06's band edges were sought on its k-mesh, at points where the ground state's bands lie at or near their edges, and where its own levels pointed to a narrower gap. So a place that symmetry doesn't fix is usually taken from those bands, and is only rough.", "The change that spin–orbit coupling makes to the gap is from HSE06 made self-consistent with it.", "In our tests on 16 gaps under 4 eV, HSE06 with the coupling was 0.2 eV narrower than measured on average, and it can be 1 eV narrower in an ionic crystal.", "Coordinates of k are in the reciprocal axes of the conventional cell."], "caution": "The crystal's structure or ground state is in some doubt; see the notes after the results.", "structure": {"cell": {"a": 14.282, "b": 4.186, "c": 6.737, "beta": 114.72}, "sites": [["Sb", "4i", 0.2295, 0, 0.2387], ["Te", "4i", 0.4181, 0, 0.0624], ["Se", "4i", 0.1349, 0, 0.4889]], "relaxed_in": "r²SCAN+rVV10", "starting_structure": "a calculated one from the Alexandria database"}, "values": {"band_gap_eV": 0.3, "gap_type": "indirect", "valence_top_at": "near k = (0.03, 0, 0.27)", "conduction_bottom_at": "zone-boundary point k = (1, 0, −0.5)", "least_direct_gap_eV": 0.71, "least_direct_gap_at": "near k = (1.25, 0, −0.38)", "band_gap_with_spin_orbit_eV": 0.2, "least_direct_gap_with_spin_orbit_eV": 0.56}, "ground_state": {"method": "r²SCAN+rVV10", "program": "dft", "energy_above_hull_meV_per_atom": 48, "band_gap_eV": 0.0, "band_gap_with_spin_orbit_eV": 0.0, "magnetic_order": "none"}, "notes_on_the_results": {"notes": ["The remaining notes are on the crystal's structure and ground state.", "The ground state's bands, in r²SCAN+rVV10, touch or overlap only slightly, and that functional can close a real gap."], "on_the_method": {"known_error": "In our tests on 27 semiconductors to which it gave under 1 eV, HSE06 missed the measured gap by 0.2 eV on average."}}, "run_times": {"this_property": ["HSE06 single point with band energies, 9 runs (6 atoms): from 18 s (48 k-points, bands at 11 k-points) to 48 s (108 k-points, bands at 11 k-points) on 16 vCPUs, summing to 4.2 min.", "HSE06+SOC single point with band energies, 4 runs (6 atoms, 72 k-points): from 1.8 min (bands at 5 k-points) to 5.3 min (bands at 11 k-points) on 16 vCPUs, summing to 13 min.", "Together these used 4.5 vCPU-hours."]}}